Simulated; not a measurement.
{"material": "amorphous SiO₂/largely crystalline HfO₂ with an oxide layer of Bi, at 10.9×10¹⁴ cations/cm²", "family": "thinner and thicker dipole layers between amorphous silica and largely crystalline hafnia", "design": {"dopant": "Bi", "codopant": null, "share": 50, "cations": 12}, "added_cations_1e14_per_cm2": {"Bi": 10.88}, "method": "Learned potentials made this structure. NEP89 quenched the two films, and PET-MAD relaxed them, and then, with every mass set to 25 u, melted the middle of the stack at 5000 K, held it at 3200 K for 4.5 ps, cooled it to 1400 K in 9 ps and then to 100 K, and relaxed it. r²SCAN at 500 eV (PAW, Γ point, dipole correction) then relaxed it for up to 12 steps, towards 0.12 eV/Å. Atoms tagged 0 stayed where the potentials put them, and those tagged 2 moved as one body. The undoped stacks' and crystalline oxides' values were calculated beforehand in the DFT code, with the same PAW files. A threshold shift is the vacuum step of a blank, which is the same stack with a layer of HfO₂, less this stack's. The blank's layer has as many cations as this one. What HSE06 adds to the blank is taken from a blank with eight. No cell was tested for whether bonds still join the silica to the hafnia.", "check_against_measurements": "At this dose the method failed its check. With La, Al and Y, mean shifts from the blank were 0.37 V off, where predicting no shift gives 0.29, though the three came out in the measured order. From the stack with no layer, which wasn't the check's zero, they were 0.20 V off. The measured values were interpolated or scaled from other doses, and the other elements and quantities are unchecked at this one. No measured shift was compared for Bi.", "limits": "There is no silicon channel, gate metal or fixed charge, and the layer was put at the interface by hand. The potentials have no explicit long-range electrostatics. PET-MAD's energies favour large dipoles more than r²SCAN's do, so it probably exaggerates differences between layers. The slab's free faces can set its gap. The melt's height is fixed by an assumed volume for each oxide, which the added thickness mostly repeats.", "note": "This is one small glass. Its step scatters from glass to glass by 0.6 to 1.2 V, depending on the layer, so only the mean of many is a prediction. A state's shares are as the DFT code divides it among the atoms, and another division would give other shares.", "zero_of_the_shifts": "The blank only adds HfO₂ to HfO₂, which should shift nothing, yet its vacuum step lies 0.41 ± 0.05 V from that of the stack with no layer, for an unknown cause. So the zero of these shifts is unsure by about that much, and those from the blank were mostly more negative than the measured ones.", "threshold_shift_of_all_cells_V": {"mean": -0.987, "standard_error": 0.062, "cells": 127, "mean_from_the_stack_with_no_layer": -0.577}, "r2SCAN": {"vacuum_step_hafnia_less_silica_eV": -0.958, "slab_gap_eV": 2.964, "highest_filled_state_shares": {"Si": 0.01, "O": 0.84, "Hf": 0.02, "Bi": 0.13}, "lowest_empty_state_shares": {"Si": 0.01, "O": 0.44, "Hf": 0.02, "Bi": 0.53}, "threshold_shift_V": -1.269, "largest_force_left_eV_per_angstrom": 0.055, "dopants": {"Bi": {"effective_coordination_number": 3.45, "oxygen_bond_angstrom": 2.172, "share_of_its_oxygens_on_Si": 0.38, "share_of_its_oxygens_on_Hf": 0.47}}, "Si_O_Si_bridges": 42, "oxygens_on_one_Si": 12, "O_O_bonds": 0}, "structure_from_the_learned_potentials": {"cell_angstrom": [10.5, 10.5, 31.0], "elements": "Si O O O O O O Si O Si O O Si O Si Si O O O O O O O Si O Si Si Si O Si O O Si O Si O O O Si Si O O O O O O Si Si O O O O O O Si Si O O O O O Si Si O O O O Si O Si O Si O Hf Hf O Hf Hf Hf O O Hf Hf O O Hf Hf O Hf O O O O O O O Hf O Hf Hf O O O Hf O O O O O O Hf O O Hf O O O Hf O O O Hf O O O Hf O Hf O O O O O O O Hf Hf O Hf Hf O O O O Bi Bi Bi Bi O Bi Bi O O Bi O Bi Bi O O O O O O O Bi Bi O O O O O O Bi O", "tags": "000101010101000101100110101010011100000101101001111000110010110010111110122221212221221211212122211112212211221111111222222112211121212112212111111111111111111111111111111111", "positions_angstrom": [[4.192, 7.309, 6.137], [10.113, 2.678, 6.813], [5.676, 0.878, 5.015], [0.871, 2.881, 18.329], [7.445, 2.252, 6.521], [4.162, 8.148, 12.547], [2.158, 2.069, 6.292], [4.472, 9.147, 11.338], [2.629, 6.923, 5.91], [1.7, 3.308, 10.153], [1.363, 6.406, 8.238], [2.491, 6.899, 10.579], [7.486, 5.762, 8.472], [6.693, 7.176, 8.358], [5.198, 10.013, 5.834], [8.526, 0.313, 9.661], [8.448, 8.192, 6.271], [7.561, 5.186, 9.975], [9.317, 8.382, 11.974], [10.499, 6.681, 5.87], [5.989, 3.708, 5.147], [4.776, 1.553, 10.357], [0.62, 8.56, 9.867], [3.377, 1.341, 7.087], [1.119, 9.391, 12.394], [1.363, 6.176, 6.61], [6.528, 3.279, 13.574], [5.959, 2.256, 5.897], [6.105, 2.032, 12.644], [1.162, 3.162, 6.973], [6.44, 9.789, 6.855], [4.721, 3.619, 17.594], [1.125, 7.044, 9.691], [9.813, 0.101, 10.623], [8.837, 1.728, 7.118], [5.156, 6.067, 5.778], [8.263, 9.516, 8.674], [6.666, 4.734, 7.517], [5.213, 7.354, 8.975], [10.476, 5.189, 11.639], [4.788, 8.552, 5.231], [3.214, 9.997, 10.769], [4.796, 6.012, 9.792], [4.737, 2.256, 6.997], [7.306, 0.7, 10.645], [1.644, 3.34, 8.529], [6.424, 5.077, 5.923], [5.939, 1.074, 11.38], [6.563, 4.526, 12.5], [2.929, 4.303, 10.391], [0.406, 3.749, 11.021], [8.926, 6.031, 7.788], [8.643, 1.626, 8.725], [3.774, 10.405, 6.503], [0.77, 1.79, 17.139], [7.489, 5.496, 11.555], [4.245, 7.67, 7.735], [7.83, 5.786, 5.423], [5.208, 8.57, 10.026], [1.404, 4.589, 6.287], [8.944, 5.17, 12.168], [10.488, 9.238, 11.235], [8.938, 6.659, 6.278], [8.978, 0.225, 6.506], [5.366, 3.693, 14.621], [2.813, 1.052, 8.585], [10.468, 6.162, 10.363], [3.255, 0.975, 10.126], [2.126, 1.893, 10.815], [3.572, 5.685, 10.814], [6.802, 6.922, 11.903], [8.029, 9.513, 7.063], [10.251, 0.554, 17.515], [9.521, 1.452, 25.558], [4.274, 9.285, 24.457], [0.775, 7.846, 25.982], [6.022, 1.45, 25.559], [9.331, 0.633, 21.853], [9.521, 6.701, 25.557], [7.614, 9.442, 18.273], [2.523, 8.169, 24.165], [7.771, 9.288, 24.46], [2.523, 6.698, 25.554], [4.272, 9.471, 22.355], [0.769, 5.406, 25.924], [0.772, 4.035, 24.456], [9.668, 5.573, 21.855], [7.767, 5.408, 25.931], [4.426, 8.187, 20.536], [10.498, 2.434, 15.822], [7.774, 2.6, 25.984], [9.193, 7.435, 21.527], [6.023, 2.921, 24.169], [4.36, 8.774, 18.351], [7.774, 7.85, 25.985], [4.272, 7.847, 25.983], [7.771, 4.038, 24.458], [2.576, 3.916, 20.32], [7.833, 8.546, 20.34], [5.92, 0.315, 21.942], [7.733, 9.571, 22.282], [2.523, 2.918, 24.164], [4.27, 2.597, 25.983], [5.375, 5.403, 18.381], [7.768, 0.159, 25.933], [9.51, 0.199, 23.973], [4.341, 4.21, 22.375], [7.813, 4.705, 22.246], [0.775, 2.597, 25.982], [2.518, 0.194, 23.972], [8.881, 5.577, 18.396], [5.284, 0.282, 16.35], [4.248, 1.383, 21.458], [2.393, 0.182, 21.781], [2.54, 9.015, 20.551], [2.028, 1.245, 20.026], [5.989, 4.274, 20.051], [0.773, 9.285, 24.456], [9.521, 8.173, 24.169], [6.018, 0.198, 23.973], [0.769, 0.156, 25.926], [4.272, 4.036, 24.456], [2.519, 5.444, 23.971], [9.494, 9.847, 20.329], [7.038, 6.355, 17.978], [6.023, 6.698, 25.558], [6.016, 5.447, 23.971], [5.924, 5.396, 21.816], [0.726, 9.468, 22.291], [9.85, 4.739, 20.028], [4.273, 0.156, 25.928], [1.046, 8.597, 18.487], [6.024, 8.172, 24.169], [3.978, 6.445, 19.318], [9.51, 5.448, 23.972], [0.669, 2.91, 20.367], [0.486, 8.34, 20.507], [9.522, 2.923, 24.169], [2.523, 1.449, 25.556], [2.642, 5.315, 21.822], [4.272, 5.405, 25.927], [6.407, 7.076, 20.724], [7.443, 1.603, 21.774], [5.961, 9.619, 20.333], [1.756, 7.725, 13.544], [5.37, 6.589, 13.449], [9.725, 8.965, 17.26], [2.732, 7.645, 17.484], [0.825, 5.727, 12.896], [8.505, 1.747, 15.944], [6.038, 8.882, 16.987], [7.83, 7.382, 14.665], [1.155, 6.593, 21.247], [3.766, 2.305, 19.539], [0.146, 7.726, 14.89], [3.741, 4.128, 15.859], [7.963, 9.116, 13.455], [8.754, 10.31, 15.048], [4.148, 6.694, 21.905], [4.454, 5.992, 16.492], [9.332, 2.078, 20.259], [2.899, 8.905, 15.648], [8.071, 3.745, 18.047], [2.33, 1.371, 16.774], [9.481, 5.974, 14.8], [3.496, 0.372, 15.299], [9.959, 5.936, 16.862], [7.94, 3.018, 14.279], [0.666, 1.532, 21.987], [9.274, 7.529, 19.116], [0.773, 4.242, 22.289], [5.469, 10.192, 12.08], [7.39, 2.448, 19.508], [3.979, 5.504, 12.354]]}, "structure_after_r2SCAN": {"cell_angstrom": [10.5, 10.5, 31.0], "elements": "Si O O O O O O Si O Si O O Si O Si Si O O O O O O O Si O Si Si Si O Si O O Si O Si O O O Si Si O O O O O O Si Si O O O O O O Si Si O O O O O Si Si O O O O Si O Si O Si O Hf Hf O Hf Hf Hf O O Hf Hf O O Hf Hf O Hf O O O O O O O Hf O Hf Hf O O O Hf O O O O O O Hf O O Hf O O O Hf O O O Hf O O O Hf O Hf O O O O O O O Hf Hf O Hf Hf O O O O Bi Bi Bi Bi O Bi Bi O O Bi O Bi Bi O O O O O O O Bi Bi O O O O O O Bi O", "tags": "000101010101000101100110101010011100000101101001111000110010110010111110122221212221221211212122211112212211221111111222222112211121212112212111111111111111111111111111111111", "positions_angstrom": [[4.192, 7.309, 6.137], [10.113, 2.678, 6.813], [5.676, 0.878, 5.015], [0.447, 2.649, 18.172], [7.445, 2.252, 6.521], [4.155, 8.129, 12.548], [2.158, 2.069, 6.292], [4.441, 9.13, 11.334], [2.629, 6.923, 5.91], [1.685, 3.29, 10.149], [1.363, 6.406, 8.238], [2.492, 6.896, 10.584], [7.486, 5.762, 8.472], [6.693, 7.176, 8.358], [5.198, 10.013, 5.834], [8.51, 0.311, 9.659], [8.448, 8.192, 6.271], [7.548, 5.151, 9.944], [9.415, 8.292, 11.98], [10.499, 6.681, 5.87], [5.989, 3.708, 5.147], [4.75, 1.539, 10.324], [0.643, 8.564, 9.886], [3.377, 1.341, 7.087], [1.104, 9.503, 12.424], [1.363, 6.176, 6.61], [6.483, 3.301, 13.492], [5.959, 2.256, 5.897], [6.074, 2.035, 12.593], [1.162, 3.162, 6.973], [6.44, 9.789, 6.855], [4.119, 3.467, 17.246], [1.126, 7.039, 9.699], [9.772, 0.079, 10.643], [8.837, 1.728, 7.118], [5.156, 6.067, 5.778], [8.263, 9.516, 8.674], [6.666, 4.734, 7.517], [5.213, 7.354, 8.975], [10.46, 5.13, 11.615], [4.788, 8.552, 5.231], [3.183, 9.968, 10.744], [4.78, 6.014, 9.796], [4.737, 2.256, 6.997], [7.268, 0.664, 10.624], [1.644, 3.34, 8.529], [6.424, 5.077, 5.923], [5.904, 1.06, 11.351], [6.504, 4.54, 12.422], [2.902, 4.295, 10.414], [0.351, 3.694, 10.959], [8.926, 6.031, 7.788], [8.643, 1.626, 8.725], [3.774, 10.405, 6.503], [0.432, 1.521, 17.022], [7.469, 5.492, 11.511], [4.245, 7.67, 7.735], [7.83, 5.786, 5.423], [5.204, 8.574, 10.024], [1.404, 4.589, 6.287], [8.912, 5.12, 12.103], [10.512, 9.252, 11.251], [8.938, 6.659, 6.278], [8.978, 0.225, 6.506], [5.338, 3.719, 14.549], [2.813, 1.052, 8.585], [10.483, 6.14, 10.364], [3.234, 0.953, 10.124], [2.117, 1.878, 10.82], [3.56, 5.676, 10.826], [6.806, 6.924, 11.854], [8.029, 9.513, 7.063], [9.881, 0.305, 17.346], [8.936, 1.16, 25.314], [3.688, 8.993, 24.213], [0.19, 7.554, 25.738], [5.437, 1.158, 25.315], [8.75, 0.338, 21.613], [8.936, 6.409, 25.313], [7.101, 9.204, 18.078], [1.938, 7.876, 23.921], [7.186, 8.996, 24.216], [1.938, 6.406, 25.31], [3.702, 9.182, 22.105], [0.184, 5.113, 25.68], [0.187, 3.742, 24.212], [9.077, 5.292, 21.627], [7.182, 5.116, 25.687], [3.864, 7.937, 20.251], [10.306, 2.18, 15.649], [7.188, 2.308, 25.74], [8.595, 7.144, 21.293], [5.438, 2.628, 23.925], [3.838, 8.626, 18.094], [7.188, 7.557, 25.741], [3.687, 7.554, 25.739], [7.186, 3.746, 24.214], [1.993, 3.657, 20.109], [7.267, 8.264, 20.101], [5.332, 0.047, 21.692], [7.153, 9.293, 22.035], [1.937, 2.626, 23.92], [3.685, 2.305, 25.739], [4.859, 5.176, 18.08], [7.182, -0.133, 25.689], [8.925, -0.093, 23.729], [3.768, 3.929, 22.134], [7.22, 4.41, 21.996], [0.19, 2.304, 25.738], [1.933, -0.098, 23.728], [8.367, 5.313, 18.159], [4.956, 0.194, 16.244], [3.68, 1.091, 21.134], [1.827, -0.112, 21.539], [1.975, 8.734, 20.306], [1.426, 0.958, 19.823], [5.409, 4.03, 19.75], [0.188, 8.992, 24.212], [8.936, 7.881, 23.925], [5.432, -0.094, 23.729], [0.184, -0.136, 25.682], [3.687, 3.744, 24.212], [1.934, 5.152, 23.727], [8.946, 9.554, 20.099], [6.538, 6.092, 17.678], [5.438, 6.406, 25.314], [5.431, 5.155, 23.727], [5.34, 5.101, 21.549], [0.161, 9.17, 22.052], [9.25, 4.45, 19.815], [3.688, -0.137, 25.684], [0.535, 8.262, 18.251], [5.438, 7.879, 23.925], [3.41, 6.265, 18.898], [8.925, 5.156, 23.728], [0.085, 2.632, 20.194], [-0.077, 8.034, 20.274], [8.937, 2.63, 23.925], [1.937, 1.157, 25.312], [2.05, 5.018, 21.602], [3.687, 5.112, 25.683], [5.821, 6.78, 20.426], [6.861, 1.326, 21.508], [5.407, 9.341, 20.097], [1.711, 7.763, 13.529], [5.376, 6.563, 13.459], [9.274, 8.733, 17.042], [2.252, 7.443, 17.196], [0.795, 5.592, 12.897], [8.295, 1.599, 15.728], [5.544, 8.722, 16.786], [7.81, 7.354, 14.544], [0.553, 6.295, 21.04], [3.112, 2.043, 19.209], [0.189, 7.541, 15.01], [3.446, 4.031, 15.381], [7.874, 9.022, 13.243], [8.665, 10.225, 14.769], [3.551, 6.383, 21.543], [4.034, 5.885, 16.114], [8.761, 1.786, 20.008], [2.674, 8.867, 15.343], [7.554, 3.472, 17.805], [2.007, 1.061, 16.8], [9.424, 5.868, 14.654], [3.191, 0.376, 15.192], [9.585, 5.637, 16.734], [7.903, 3.062, 14.178], [0.076, 1.242, 21.787], [8.741, 7.253, 18.886], [0.177, 3.94, 22.054], [5.4, 10.207, 12.075], [6.82, 2.17, 19.24], [3.95, 5.496, 12.374]]}, "run_times": ["melt and quench of 2 cells with the learned potential PET-MAD, 64 runs (174 atoms): 2,103 to 5,799 s each on 4 vCPUs (AMD EPYC, Intel Xeon).", "r²SCAN relaxation, 127 runs (174 atoms): 125 to 728 s each on 16 vCPUs (AMD EPYC, Intel Xeon).", "HSE06 single point, 4 runs (174 atoms): 515 to 901 s each on 16 vCPUs (AMD EPYC)."]}